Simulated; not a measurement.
{"formula": "Rh2UO6", "space_group": "P4_2/mnm", "property": "quasiparticle band gap", "method": {"name": "G₀W₀ from r²SCAN with the DFT code's correction for the incomplete basis, without phonons or spin–orbit coupling, but for the values that name the coupling", "program": "The DFT code, with the basis correction from", "known_error": "In our tests on 2 compounds of Ce, G₀W₀ from r²SCAN with the basis correction and the self-energy's diagonal alone was 0.5 eV (382%) wider than the one measured band gap, of 0.13 eV. It lay 0.07 eV below one measured optical gap (2%), which an exciton can lower. Spin–orbit coupling was included in those tests. No compound of uranium was in those tests."}, "notes": ["For the gap with spin–orbit coupling, each band edge is moved as the coupling moves it in r²SCAN.", "Coordinates of k are in the reciprocal axes of the conventional cell."], "structure": {"cell": {"a": 4.765, "c": 9.367}, "sites": [["Rh", "4e", 0, 0, 0.3304], ["U", "2a", 0, 0, 0], ["O", "4f", 0.3131, 0.3131, 0], ["O", "8j", 0.2985, 0.2985, 0.3322]], "relaxed_in": "r²SCAN", "starting_structure": "a calculated one from the Materials Project"}, "values": {"band_gap_eV": 1.41, "gap_type": "indirect", "valence_top_at": "near k = (0.4, 0, 0)", "conduction_bottom_at": "M", "least_direct_gap_eV": 1.47, "least_direct_gap_at": "near k = (0.4, 0, 0)", "numerical_error_eV": 0.25, "quasiparticle_weight_at_valence_top": 0.7, "quasiparticle_weight_at_conduction_bottom": 0.63, "gap_between_the_same_states_in_r²SCAN_eV": 0.65, "gap_between_the_same_states_with_bare_exchange_eV": 15.3, "band_gap_with_spin_orbit_eV": 1.25, "conduction_bottom_with_spin_orbit_at": "near k = (0.33, 0.33, 0)", "least_direct_gap_with_spin_orbit_eV": 1.32}, "ground_state": {"method": "r²SCAN", "program": "dft", "energy_above_hull_meV_per_atom": 0, "band_gap_eV": 0.65, "band_gap_with_spin_orbit_eV": 0.5, "magnetic_order": "none"}, "notes_on_the_results": {"notes": ["On 64 k-points, with the screening and the empty bands cut off at 100 eV, G₀W₀'s gap is an unconverged 1.56 eV between the final edge states. Extrapolating the mesh, from 32 and 64 points, changes that by 0.00 eV. The DFT code's own correction for the incomplete basis, taken from two further runs on that finer mesh, one without it and one with it and with the program's own choice of bands and screening cutoff, changes it by −0.15 eV. An edge lies between the mesh's points, where the correction is interpolated. The numerical error is about ±0.25 eV, mostly from the basis. The basis's share of that error isn't measured for this crystal, but is taken as 40% of the correction, and at least 0.25 eV.", "The compact d and f levels of Rh and uranium converge very slowly with the basis in GW, so where they form a band edge, the gap rests on the DFT code's correction for that basis, and may be off by a few tenths of an eV. Its accuracy isn't established for Rh and uranium, where the error may be larger.", "An empty f level of uranium may form the conduction bottom.", "With the coupling, r²SCAN's least direct gap is 0.57 eV. Its bands are taken not to be inverted, since the states on the gap's two sides don't exchange their weights on the elements.", "As is usual, this G₀W₀ takes only the self-energy's diagonal, and linearises the quasiparticle equation. The weights Z are from the runs without the basis correction.", "The DFT code gives the quasiparticle levels and their correction for the basis, and our own scripts extrapolate them in k-points and interpolate them onto a denser mesh of k-points."]}, "run_times": {"this_property": ["G₀W₀@r²SCAN quasiparticle energies with their ground state (18 atoms, 32 k-points, 567 bands, 100 eV screening cutoff): 1.8 min on 4 vCPUs (AMD EPYC).", "G₀W₀@r²SCAN quasiparticle energies with their ground state (18 atoms, 64 k-points, 567 bands, 100 eV screening cutoff): 62 s on 16 vCPUs (AMD EPYC).", "G₀W₀@r²SCAN quasiparticle energies without the basis correction, with their ground state (18 atoms, 64 k-points, 567 bands, 100 eV screening cutoff): 3.3 min on 16 vCPUs (Intel Xeon).", "G₀W₀@r²SCAN quasiparticle energies with the basis correction, with their ground state (18 atoms, 64 k-points, 420 bands, 100 eV screening cutoff): 3.3 min on 16 vCPUs (Intel Xeon).", "r²SCAN+SOC single point with band energies, 2 runs (18 atoms, 64 k-points): 13 s (bands at 9 k-points) and 14 s (with a search for the band edges over many further k-points) on 16 vCPUs (AMD EPYC).", "r²SCAN single point with band energies, 2 runs (18 atoms): 8 s (100 k-points, bands at 2 k-points) and 15 s (64 k-points, bands at 9 k-points) on 4 vCPUs (AMD EPYC).", "Together these used 2.3 vCPU-hours."]}}